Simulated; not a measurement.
{"formula": "AcPtSnO6", "space_group": "P-31c", "property": "relaxed structure and formation energy", "method": {"name": "r²SCAN", "program": "our DFT code", "known_error": "On oxides and halides in our tests, it missed measured formation enthalpies by 0.07 eV per atom and volumes by 1% on average."}, "notes": ["A learned potential took the relaxation's first steps, and DFT finished it. No distortion of lower symmetry was looked for, except any that an order of spins or orbitals brings, so the crystal may be unstable against one.", "The values with spin–orbit coupling rest on a further run, with no atom moved and the spins started along c. All the others leave it out. In our tests on six compounds, our DFT code and VASP differed by 0.01 eV per atom on average in the coupling's effect on the formation energy.", "The hull is built from a list of measured and predicted phases of these elements, in the same method. Most of those were relaxed by a learned potential and then loosely by DFT, which in a few left the potential's cell as it was.", "In our tests the cohesive energies of 22 transition metals missed by 0.4 eV per atom on average, and a compound carries its elements' errors in proportion.", "The states at the Fermi level are averaged over about 0.1 eV.", "The formation energy is relative to fcc Pt, fcc Ac, grey Sn and O₂ molecules.", "Our list of phases has no other structure of this formula, so none was compared.", "Actinium has no stable isotope, so this crystal is radioactive.", "Without a U, r²SCAN can turn an insulating oxide or halide with moments into a metal.", "The magnetic orders were compared without spin–orbit coupling, which is strong on Pt, and can change which is lowest.", "r²SCAN can give a metal moments that are too large, or that the real one lacks, and can choose the wrong order."], "caution": "Some of these results are doubtful; see the notes after them.", "values": {"formation_energy_eV_per_atom": -1.868, "energy_above_hull_meV_per_atom": 86, "cohesive_energy_eV_per_atom": 5.15, "band_gap_eV": 0.0, "states_at_fermi_level_per_eV_per_atom": 0.6, "unenhanced_sommerfeld_coefficient_mJ_per_K2_per_mol_of_atoms": 1.42, "density_g_per_cm3": 7.95, "volume_Å3_per_atom": 14.78, "magnetic_order": "ferromagnetic", "kind_of_order_is_decided_in_this_method": true, "net_moment_μB_per_formula_unit": 1.0, "formation_energy_with_spin_orbit_eV_per_atom": -1.887, "band_gap_with_spin_orbit_eV": 0.0, "states_at_fermi_level_with_spin_orbit_per_eV_per_atom": 0.58, "dimensions_of_bonding": 3, "is_polar": false, "nearest_neighbours_Å": {"Pt–O": 1.98, "Sn–O": 2.07, "Ac–O": 2.53}, "neighbours": {"Pt": "6 O at 1.98 Å [PtO₆ octahedron, angles 83 to 94°]", "Ac": "6 O at 2.53 Å [AcO₆ octahedron, angles 85 to 95°]", "Sn": "6 O at 2.07 Å [SnO₆ octahedron, angles 79 to 94°]", "O": "1 Pt at 1.98 Å, 1 Sn at 2.07 Å (Pt–O–Sn 99°) and 1 Ac at 2.53 Å"}, "shortest_distances_of_other_pairs_Å": {"Pt–Sn": 3.09}, "lowest_mixture_of_other_formulas": [{"formula": "Ac4Pt6O19", "space_group": "I23", "share_of_atoms": 0.537, "formation_energy_eV_per_atom": -1.816, "structure_is_from": "Alexandria"}, {"formula": "SnO2", "space_group": "P4_2/mnm", "share_of_atoms": 0.222, "formation_energy_eV_per_atom": -1.869, "structure_is_from": "the Materials Project"}, {"formula": "Ac2Sn2O7", "space_group": "Fd-3m", "share_of_atoms": 0.204, "formation_energy_eV_per_atom": -2.761, "structure_is_by_analogy": true}, {"formula": "O2", "space_group": "C2/m", "share_of_atoms": 0.037, "formation_energy_eV_per_atom": -0.028, "structure_is_from": "the Materials Project"}], "energy_above_that_mixture_meV_per_atom": 86}, "structure": {"cell": {"a": 5.35, "c": 10.734}, "sites": [["Pt", "2c", "1/3", "2/3", 0.25], ["Ac", "2b", 0, 0, 0], ["Sn", "2d", "2/3", "1/3", 0.25], ["O", "12i", 0.0127, 0.3752, 0.1468]], "relaxed_in": "r²SCAN", "before_relaxation": {"source": "a calculated one from the Alexandria database", "space_group": "P-31c", "cell": {"a": 5.422, "c": 10.746}, "sites": [["Pt", "2c", "1/3", "2/3", 0.25], ["Ac", "2b", 0, 0, 0], ["Sn", "2d", "2/3", "1/3", 0.25], ["O", "12i", 0.0129, 0.3732, 0.1458]]}}, "notes_on_the_results": {"notes": ["Through its 6 O, Pt shares edges with 3 Sn, and corners with 6 Ac. Through its 6 O, Ac shares corners with 6 Pt and 6 Sn. Through its 6 O, Sn shares edges with 3 Pt, and corners with 6 Ac.", "The Pt ions lie on a symmetry axis and, by a rough count from the net moment, may have their d level partly filled. Uniform strains that split it led to no clearly lower state, but no run started from a Jahn–Teller distortion that alternates from ion to ion. So r²SCAN could have missed a gap that needs such a distortion, or an order of the orbitals or charges."]}, "run_times": {"relaxation_and_ground_state": ["The learned potential PET-MAD, first guess at the structure, which DFT may not use (18 atoms): 9 s on 4 vCPUs (Intel Xeon).", "Our DFT code, r²SCAN single point, 7 runs (18 atoms): from 19 s (75 k-points, light settings) to 71 s (108 k-points, spin-polarised, light settings) on 4 vCPUs (Intel Xeon), summing to 6.1 min.", "Our DFT code, r²SCAN single point, 10 runs (spin-polarised): from 19 s (18 atoms, 75 k-points, light settings) to 5.9 min (36 atoms, 300 k-points) on 16 vCPUs (Intel Xeon), summing to 16 min.", "Our DFT code, r²SCAN relaxation, 4 runs (spin-polarised): from 2.6 min (18 atoms, 196 k-points, 6 steps) to 10 min (36 atoms, 72 k-points, 6 steps) on 16 vCPUs (Intel Xeon), summing to 24 min.", "Our DFT code, r²SCAN single point with band energies, 2 runs (18 atoms, 600 k-points, spin-polarised): 62 s (bands at 48 k-points) and 79 s (bands at 100 k-points) on 16 vCPUs (Intel Xeon).", "Our DFT code, r²SCAN single point with density of states (18 atoms, 75 k-points, 600-point k-mesh for the density of states, spin-polarised): 29 s on 16 vCPUs (Intel Xeon).", "Our DFT code, r²SCAN+SOC single point with density of states (18 atoms, 75 k-points, 600-point k-mesh for the density of states): 3.8 min on 16 vCPUs (Intel Xeon).", "Together these used 13 vCPU-hours."]}}